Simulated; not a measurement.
{"formula": "SrFeTa2N4", "space_group": "Cmcm", "property": "Bader charges", "method": {"name": "r²SCAN, with Bader's analysis of the density", "program": "our DFT code", "known_error": "In our tests on over 100 crystals, our DFT code's and VASP's mean charges of an element differed by 0.01 e in the median, and by about 0.3 e at most, in perchlorates, where our DFT code's match a calculation with all the electrons."}, "notes": ["Sites are numbered by element in the order of the structure's list, and are given only where an element's atoms differ by 0.05 e or more.", "A Bader charge is not an oxidation state: in a salt it's usually smaller, and in an alloy it also counts how the atoms share the space.", "Our own script averages the atoms' charges, and gives any maximum of the density on a bond between two like atoms of a non-metal or metalloid to those atoms.", "Electrons between the atoms, as in an electride, count as an atom's unless the density has a maximum there.", "The values leave out spin–orbit coupling.", "The remaining notes are on the crystal's structure and ground state.", "r²SCAN can give a metal moments that are too large, or that the real one lacks, and can choose the wrong order.", "r²SCAN puts the magnetic metals Cr, Fe and Co too low in energy beside many of their compounds, so this crystal's energy above the hull may be too high."], "caution": "The crystal's structure or ground state is in some doubt; see the notes after the results.", "values": {"mean_charges_e": {"Sr": 1.45, "Fe": 0.81, "Ta": 2.28, "N": -1.71}, "charges_of_unlike_sites_e": {"N1": -1.79, "N2": -1.63, "N3": -1.71}, "mean_basin_volumes_Å3": {"Sr": 14.4, "Fe": 9.0, "Ta": 10.9, "N": 12.1}}, "structure": {"cell": {"a": 3.159, "b": 10.895, "c": 10.858}, "sites": [["Sr", "4c", 0, 0.1065, 0.25], ["Fe", "4c", 0, 0.8388, 0.25], ["Ta", "8f", 0, 0.3693, 0.0528], ["N", "4a", 0, 0, 0], ["N", "4c", 0, 0.4336, 0.25], ["N", "8f", 0, 0.2667, 0.6052]], "relaxed_in": "r²SCAN", "starting_structure": "a calculated one from the Alexandria database"}, "ground_state": {"method": "r²SCAN", "program": "our DFT code", "energy_above_hull_meV_per_atom": 132, "magnetic_order": "antiferromagnetic"}, "notes_on_the_results": {"notes": ["The remaining notes are on the crystal's structure and ground state.", "In its magnetic order, a distortion strains the crystal by up to 0.2% and shifts atoms by up to 0.02 Å, which is averaged out in the structure that is given.", "The ground state's bands, in r²SCAN, touch or overlap only slightly, and that functional can close a real gap."]}, "run_times": {"this_property": ["Our DFT code, r²SCAN single point with Bader charges (32 atoms, 240 k-points, spin-polarised): 52 s on 16 vCPUs (AMD EPYC)."]}}